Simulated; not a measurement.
{"formula": "Ge", "space_group": "Fd-3m", "property": "point defect", "of": {"defect": "interstitial Cu"}, "method": {"name": "r²SCAN supercell at one k-point, searched from several starting structures in PBEsol, corrected for its size, and set against HSE06's band edges", "program": "VASP 6.6.1, with our DFT code for the band edges and the permittivity, and pydefect 0.10.1 for the correction", "known_error": "This sort of defect wasn't checked systematically, but donors' levels deeper than 0.1 eV were 0.4 eV from measured ones on average, and anion vacancies' 0.6 eV; formation energies were 0.5 eV off for Schottky and Frenkel pairs, nearly all in halides, and a like calculation of neutral oxygen vacancies was 0.8 eV off."}, "notes": ["Charges from +3 to −1 were calculated, in a supercell of 68 atoms whose images lie 10.8 Å apart. There, at one mean-value k-point, away from Γ, VASP relaxed nine defect structures with PBEsol, and then, with r²SCAN, the best at each charge that the defect held. A relaxation stops, often at its first step in the second functional, once it is predicted to gain under 4 meV more in the first or 8 meV in the second, and that gain is counted. One that runs out of steps may have up to 50 meV left. The size correction (after Kumagai and Oba) uses a static permittivity of 11.6.", "Where Cu has a partly filled d or f shell, its levels are less sure, since r²SCAN misplaces such a shell.", "Only its likeliest places were calculated, so a lower one may have been missed. Only the nearest neighbours are listed, so longer bonds may be left out."], "values": {"host_band_gap_eV": 1.42, "stable_charges": [1, 0], "transition_levels": [{"charges": "+1/0", "above_valence_band_eV": 1.4, "below_conduction_band_eV": 0.02, "kind": "shallow donor"}], "formation_energy_with_fermi_level_at_valence_band_top_eV": {"+1": -0.11, "0": 1.29, "-1": 3.48}, "formation_energy_with_fermi_level_in_mid_gap_eV": 0.6, "growth_for_these_energies": {"favours_the_defect": "most", "chemical_potentials_from_elements_at_0_K_eV": {"Cu": 0.0}, "in_equilibrium_with": ["elemental Cu"]}}, "structure": {"origin_choice": 2, "cell": {"a": 15.249}, "sites": [["Ge", "8a", 0.125, 0.125, 0.125], ["Ge", "32e", 0.2169, 0.2169, 0.2169], ["Ge", "96g", 0.0674, 0.0674, 0.3704]], "relaxed_in": "r²SCAN", "starting_structure": "a calculated one from the Materials Project"}, "ground_state": {"method": "r²SCAN", "program": "our DFT code", "energy_above_hull_meV_per_atom": 45, "magnetic_order": "none"}, "notes_on_the_results": {"notes": ["Aligned by the mean electrostatic potential, HSE06's valence-band top lies 0.13 eV below r²SCAN's, and its conduction-band bottom 0.21 eV above r²SCAN's, whose gap is 1.07 eV with the supercell's settings. Unless it is said below, a deep level stays put while those edges move, so its depth changes by that edge's shift.", "The level (+1/0) is shallow: no deeper state of its electron was found by a search that began in PBEsol, and a hydrogen-like model with a calculated band mass of 0.2 free-electron masses binds it by roughly 0.02 eV. No negative state was found to be stable in the gap (though the crossing (+1/−1) lies only 0.38 eV inside the conduction band).", "At a charge of +1, it has 6 Ge at 2.53 Å.", "At a charge of −1 it or the atoms near it can rearrange, but the best such structure that was found misses being stable by 0.77 eV where it comes nearest: it has 20 Ge at 3.26 to 3.65 Å.", "With the Fermi level less than 0.11 eV above the valence-band top its energy is below zero, so it would form until it had pushed the Fermi level back.", "The remaining notes are on the crystal's structure and ground state.", "Another structure of this formula, a measured one (COD 9011999) in space group Fd-3m too but with its atoms arranged differently, lies 44 meV per atom below the crystal.", "At its size, the gap in r²SCAN is typically 20 to 40% too narrow, by our tests, and can be under half the real one."]}, "run_times": {"this_property": ["Our DFT code, r²SCAN single point (34 atoms, 16 k-points): 17 s on 4 vCPUs (AMD EPYC).", "Our DFT code, HSE06 single point with band energies (34 atoms, 16 k-points, bands at 1 k-point): 1.9 min on 32 vCPUs (AMD EPYC).", "Our DFT code, r²SCAN single point with band energies (34 atoms, 3×3×3 k-mesh, bands at 4 k-points): 10 s on 16 vCPUs (AMD EPYC).", "Our DFT code, r²SCAN DFPT Γ-point phonons, permittivity and Born charges with their ground state (34 atoms, 3×3×3 k-mesh, 4×4×4 k-mesh for the density and further k-points of its own for the field's response): 4.8 min on 16 vCPUs (AMD EPYC).", "pydefect, finite-size charge corrections, 9 runs: 2 to 4 s each on 4 vCPUs (AMD EPYC), summing to 24 s.", "Its runs, timed or not, include those on the perfect crystal, and any on an element, but not those behind its hull of competing phases."]}}